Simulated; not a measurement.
{"material": "amorphous Si₁O₀.₄₄N₁.₀₄ on InAlAs₂", "family": "amorphous insulators on silicon, germanium and other cubic channels", "design": {"channel": "InAlAs2", "host": "Si", "guest": null, "share": 0.2, "nitrogen": 0.7}, "what": "one periodic stack of amorphous Si₁O₀.₄₄N₁.₀₄ and InAlAs₂(001), with two interfaces", "formula": "Al24In24As40N82O35Si73", "method": "A stack is periodic, with two abrupt interfaces on InAlAs₂(001), and has no native oxide, interlayer, hydrogen or fixed charge. Both of the channel's faces end in Al and In. The insulator has just enough extra anions to take the electrons of the faces' cut bonds. The channel is an unstrained, ordered cell of eight atoms, and not a random alloy. The insulator was melted and quenched between the faces by the learned potential PET-MAD, with every mass set to 25 u, under restraints that keep the channel whole, its back bonds free of anions, the anions apart and the film unpolarised. Then r²SCAN relaxed it for up to about eight steps at one k-point, with the channel's inner planes held, and lined up the two sides by the potentials at their atoms. The insulator's edges are medians over 5 cells of the glass alone, which PET-MAD quenched and r²SCAN relaxed. They are from PBE0 with 1/ε∞ of exact exchange, in one snapshot of PET-MAD's zero-point and 300 K vibrations. The channel's edges are HSE06's at r²SCAN's lattice, with the valence edge raised as spin–orbit coupling raises r²SCAN's. The code is our DFT code, but for the channel's lattice and spin–orbit shift and the glass's ε∞, which are VASP's.", "check_against_measurements": {"summary": "This method failed its check, against internal photoemission from one group on 12 channels and photoemission from seven groups on silicon. Between channels, a change in the insulator's conduction edge over the channel's valence edge was 0.68 eV off (root mean square), where 0.5 was allowed and predicting no change gives 0.70. A change of insulator was 0.69 eV off for electrons, against 0.64, and 0.87 for holes, against 0.92. Without silica, both were about twice as far off as predicting no change. Against internal photoemission, the conduction edges of insulators other than silica lay 0.5 eV too low on silicon, on average, and 0.5 eV too high on germanium. Barriers for holes were 0.7 eV too high on average, and Al₂O₃'s and HfO₂'s on silicon 0.9 to 2.3 eV too high. Nine of the alloy channels weren't compared, SiGe among them. The channel's gap, which the barrier for electrons subtracts, is unchecked, as are the density, the permittivity and the bonds.", "properties": {}}, "caveats": ["The potential feels no long-range field, and it sets where the ions near the interface end up, and so the interface's dipole. Melting eight pairs again in r²SCAN moved their mean barriers by up to 0.7 eV, and the standard errors leave that out.", "A stack has a gap if r²SCAN gives it over 0.3 eV at its one k-point. The others are averaged in, and the mean is unsound if they are the majority.", "By our own rule, a cell is partly crystallised if its cations' strongest Bragg peak is over half a perfect crystal's. Glassy ones have 0.15 to 0.4 of it, and some lie between.", "The hybrid's gaps of these glasses can miss those of real films by about 2 eV either way. Silica's is 9.9 eV against a measured 8.9 (Afanas'ev and Stesmans, 2000)."], "this_stack": {"electron_barrier_ev": 2.107, "hole_barrier_ev": 2.32, "r2scan_gap_at_one_k_point_ev": 1.342}, "mean_of_all_stacks": {"electron_barrier_ev": 2.588, "hole_barrier_ev": 1.84, "percent_with_a_gap": 50.0}, "partly_crystallised": false, "strongest_bragg_peak_of_the_cations": 0.151, "mean_atom_of_the_channel_faces": {"bonds_to_insulator_anions": 2.0, "bonds_to_insulator_cations": 0.312, "bonds_along_the_face": 0.0, "share_with_under_four_bonds": 0.125}, "largest_force_left_ev_angstrom": 0.54, "quench_ps": 13.8, "structure_from_learned_potential": {"lattice_angstrom": [[11.771, 0.0, 0.0], [0.0, 11.771, 0.0], [0.0, 0.0, 33.415]], "sites_fractional": [["Al", 0.9922, 0.0159, 0.4538], ["In", 0.166, 0.253, 0.4518], ["Al", 0.0006, 0.5395, 0.4347], ["In", 0.265, 0.7654, 0.4417], ["Al", 0.5438, 0.0613, 0.44], ["In", 0.7627, 0.2595, 0.4186], ["Al", 0.501, 0.4953, 0.4542], ["In", 0.7173, 0.7645, 0.4387], ["As", 0.1028, 0.3891, 0.3938], ["As", 0.376, 0.1539, 0.4055], ["As", 0.1167, 0.893, 0.4034], ["As", 0.4045, 0.6316, 0.4018], ["As", 0.5984, 0.3824, 0.3922], ["As", 0.9029, 0.1148, 0.392], ["As", 0.605, 0.9006, 0.3928], ["As", 0.876, 0.661, 0.3943], ["Al", 0.0054, 0.2532, 0.3502], ["In", 0.2593, 0.0114, 0.3572], ["Al", 0.0093, 0.7686, 0.3532], ["In", 0.2603, 0.5074, 0.3551], ["Al", 0.4923, 0.2489, 0.3522], ["In", 0.7548, 0.0029, 0.35], ["Al", 0.5035, 0.7556, 0.3524], ["In", 0.7518, 0.5076, 0.3534], ["As", 0.1142, 0.125, 0.3082], ["As", 0.3858, 0.375, 0.3082], ["As", 0.1142, 0.625, 0.3082], ["As", 0.3858, 0.875, 0.3082], ["As", 0.6142, 0.125, 0.3082], ["As", 0.8858, 0.375, 0.3082], ["As", 0.6142, 0.625, 0.3082], ["As", 0.8858, 0.875, 0.3082], ["Al", 0.0, 0.0, 0.2642], ["In", 0.25, 0.25, 0.2642], ["Al", 0.0, 0.5, 0.2642], ["In", 0.25, 0.75, 0.2642], ["Al", 0.5, 0.0, 0.2642], ["In", 0.75, 0.25, 0.2642], ["Al", 0.5, 0.5, 0.2642], ["In", 0.75, 0.75, 0.2642], ["As", 0.1142, 0.375, 0.2202], ["As", 0.3858, 0.125, 0.2202], ["As", 0.1142, 0.875, 0.2202], ["As", 0.3858, 0.625, 0.2202], ["As", 0.6142, 0.375, 0.2202], ["As", 0.8858, 0.125, 0.2202], ["As", 0.6142, 0.875, 0.2202], ["As", 0.8858, 0.625, 0.2202], ["Al", 0.0, 0.25, 0.1761], ["In", 0.25, 0.0, 0.1761], ["Al", 0.0, 0.75, 0.1761], ["In", 0.25, 0.5, 0.1761], ["Al", 0.5, 0.25, 0.1761], ["In", 0.75, 0.0, 0.1761], ["Al", 0.5, 0.75, 0.1761], ["In", 0.75, 0.5, 0.1761], ["As", 0.1142, 0.125, 0.1321], ["As", 0.3858, 0.375, 0.1321], ["As", 0.1142, 0.625, 0.1321], ["As", 0.3858, 0.875, 0.1321], ["As", 0.6142, 0.125, 0.1321], ["As", 0.8858, 0.375, 0.1321], ["As", 0.6142, 0.625, 0.1321], ["As", 0.8858, 0.875, 0.1321], ["Al", 0.0103, 0.9905, 0.0887], ["In", 0.2557, 0.2421, 0.0846], ["Al", 0.0092, 0.4935, 0.0898], ["In", 0.2594, 0.7428, 0.0868], ["Al", 0.4943, 0.0014, 0.0923], ["In", 0.7521, 0.2495, 0.0882], ["Al", 0.5066, 0.4907, 0.0867], ["In", 0.7572, 0.7373, 0.0848], ["As", 0.1264, 0.3833, 0.043], ["As", 0.3789, 0.0906, 0.0426], ["As", 0.115, 0.8533, 0.0412], ["As", 0.3993, 0.6201, 0.0413], ["As", 0.6054, 0.3515, 0.0403], ["As", 0.9119, 0.1322, 0.0483], ["As", 0.602, 0.8753, 0.0529], ["As", 0.8866, 0.5894, 0.0443], ["Al", 0.0163, 0.2569, 0.9968], ["In", 0.258, 0.9447, 0.9904], ["Al", 0.0113, 0.7012, 0.0001], ["In", 0.2613, 0.5026, 0.9932], ["Al", 0.5044, 0.1977, 0.9971], ["In", 0.7461, 0.0142, 0.0229], ["Al", 0.5483, 0.7249, 0.0015], ["In", 0.7819, 0.4247, 0.999], ["Si", 0.2585, 0.205, 0.6245], ["O", 0.1461, 0.6672, 0.5969], ["N", 0.2514, 0.2709, 0.9019], ["O", 0.22, 0.73, 0.7945], ["N", 0.5491, 0.273, 0.684], ["Si", 0.5751, 0.9434, 0.8679], ["Si", 0.7768, 0.3208, 0.8396], ["N", 0.705, 0.4309, 0.6029], ["O", 0.0635, 0.4282, 0.7806], ["Si", 0.21, 0.5644, 0.5734], ["N", 0.6791, 0.6585, 0.6628], ["Si", 0.5873, 0.1372, 0.5665], ["N", 0.0028, 0.2768, 0.5483], ["O", 0.4982, 0.6228, 0.5167], ["Si", 0.6758, 0.9439, 0.7521], ["Si", 0.1375, 0.4714, 0.7424], ["N", 0.3726, 0.6742, 0.8817], ["O", 0.3642, 0.0937, 0.7077], ["Si", 0.077, 0.5717, 0.9223], ["O", 0.276, 0.8331, 0.5819], ["Si", 0.4355, 0.0211, 0.7986], ["N", 0.715, 0.9467, 0.8517], ["Si", 0.3774, 0.755, 0.6805], ["N", 0.5472, 0.4384, 0.5537], ["Si", 0.8977, 0.5865, 0.5445], ["N", 0.7558, 0.9488, 0.9655], ["N", 0.7074, 0.6919, 0.8124], ["N", 0.4807, 0.0406, 0.5755], ["Si", 0.6845, 0.566, 0.8348], ["Si", 0.0513, 0.2322, 0.7166], ["N", 0.8321, 0.1167, 0.5233], ["O", 0.5016, 0.9921, 0.4819], ["Si", 0.7773, 0.8278, 0.8263], ["Si", 0.585, 0.7181, 0.5343], ["N", 0.7072, 0.4322, 0.8134], ["Si", 0.4325, 0.5131, 0.5356], ["N", 0.0496, 0.5761, 0.6555], ["Si", 0.5799, 0.9155, 0.6679], ["N", 0.8847, 0.5787, 0.5955], ["Si", 0.9375, 0.8877, 0.6245], ["N", 0.9145, 0.3025, 0.8277], ["Si", 0.1881, 0.7894, 0.6156], ["N", 0.4763, 0.4313, 0.6314], ["N", 0.2708, 0.5006, 0.7647], ["Si", 0.255, 0.875, 0.5338], ["Si", 0.7357, 0.5603, 0.697], ["Si", 0.1713, 0.0973, 0.7901], ["N", 0.1403, 0.9636, 0.7976], ["Si", 0.6682, 0.5182, 0.563], ["N", 0.5829, 0.2301, 0.606], ["Si", 0.3987, 0.0257, 0.6679], ["O", 0.9877, 0.4947, 0.528], ["O", 0.0746, 0.8659, 0.6227], ["O", 0.9801, 0.1707, 0.6812], ["Si", 0.7717, 0.4471, 0.4845], ["N", 0.7451, 0.1957, 0.6735], ["N", 0.369, 0.711, 0.7323], ["O", 0.5408, 0.8108, 0.8633], ["N", 0.1426, 0.2361, 0.9657], ["O", 0.9239, 0.7935, 0.9751], ["Si", 0.7777, 0.078, 0.86], ["N", 0.633, 0.654, 0.578], ["O", 0.1035, 0.609, 0.9709], ["Si", 0.924, 0.6348, 0.6406], ["Si", 0.4879, 0.8677, 0.4991], ["N", 0.7756, 0.5711, 0.8712], ["O", 0.1459, 0.4408, 0.5775], ["N", 0.544, 0.0521, 0.6595], ["N", 0.6885, 0.0286, 0.5781], ["N", 0.2484, 0.8682, 0.8635], ["O", 0.9289, 0.9201, 0.4876], ["O", 0.427, 0.4568, 0.7048], ["Si", 0.8603, 0.2454, 0.9212], ["N", 0.1319, 0.4415, 0.911], ["Si", 0.7136, 0.183, 0.4998], ["N", 0.7739, 0.1256, 0.91], ["Si", 0.2544, 0.7484, 0.8953], ["Si", 0.6363, 0.4031, 0.77], ["N", 0.3744, 0.8908, 0.7899], ["N", 0.5203, 0.8394, 0.5491], ["N", 0.1194, 0.8332, 0.5198], ["N", 0.655, 0.2653, 0.7574], ["O", 0.8849, 0.9866, 0.6538], ["N", 0.1593, 0.3861, 0.495], ["N", 0.3522, 0.5473, 0.5778], ["N", 0.1986, 0.6053, 0.5261], ["O", 0.6239, 0.1269, 0.9767], ["Si", 0.6757, 0.2926, 0.7078], ["N", 0.3445, 0.8289, 0.4964], ["N", 0.7946, 0.3481, 0.8912], ["N", 0.7015, 0.7191, 0.9924], ["N", 0.8912, 0.148, 0.6047], ["N", 0.0302, 0.1535, 0.4757], ["O", 0.3928, 0.238, 0.9667], ["Si", 0.6831, 0.0484, 0.9403], ["Si", 0.5765, 0.9312, 0.5823], ["O", 0.7561, 0.0652, 0.7534], ["N", 0.1443, 0.6111, 0.7237], ["N", 0.7572, 0.7417, 0.9207], ["Si", 0.8522, 0.6832, 0.8883], ["N", 0.7278, 0.5088, 0.9474], ["Si", 0.678, 0.643, 0.9487], ["O", 0.9555, 0.2531, 0.7508], ["N", 0.1616, 0.1661, 0.74], ["N", 0.0953, 0.2006, 0.8162], ["N", 0.5984, 0.2068, 0.5246], ["O", 0.8751, 0.4909, 0.457], ["N", 0.3719, 0.4782, 0.4884], ["Si", 0.6717, 0.1407, 0.7818], ["N", 0.2366, 0.7519, 0.6627], ["N", 0.1267, 0.6164, 0.4598], ["Si", 0.4526, 0.4726, 0.8305], ["N", 0.3403, 0.4328, 0.8523], ["Si", 0.9877, 0.1884, 0.8503], ["N", 0.5804, 0.8069, 0.7559], ["N", 0.948, 0.3632, 0.6276], ["Si", 0.3071, 0.1688, 0.7418], ["Si", 0.8354, 0.454, 0.6189], ["O", 0.4758, 0.0204, 0.8469], ["Si", 0.2777, 0.4142, 0.8966], ["N", 0.7787, 0.6738, 0.7265], ["Si", 0.2543, 0.6494, 0.7559], ["Si", 0.4713, 0.7043, 0.8435], ["Si", 0.5899, 0.7018, 0.6254], ["N", 0.3035, 0.0629, 0.6309], ["N", 0.6946, 0.894, 0.6985], ["Si", 0.8301, 0.05, 0.5691], ["Si", 0.7618, 0.7686, 0.6846], ["Si", 0.5691, 0.3706, 0.5987], ["N", 0.5662, 0.0374, 0.7751], ["O", 0.3197, 0.2857, 0.6582], ["Si", 0.8698, 0.1267, 0.656], ["N", 0.5301, 0.6558, 0.9494], ["O", 0.2652, 0.0118, 0.5441], ["Si", 0.3848, 0.4266, 0.7497], ["N", 0.7715, 0.5293, 0.5278], ["N", 0.347, 0.4921, 0.9351], ["N", 0.954, 0.7077, 0.5245], ["N", 0.9375, 0.5801, 0.913], ["Si", 0.7071, 0.7393, 0.7648], ["Si", 0.7903, 0.8111, 0.9647], ["O", 0.1431, 0.669, 0.8962], ["N", 0.7801, 0.8619, 0.777], ["Si", 0.1122, 0.2954, 0.9188], ["N", 0.6867, 0.442, 0.7214], ["O", 0.5793, 0.9946, 0.9133], ["N", 0.9095, 0.9197, 0.5726], ["O", 0.6422, 0.4723, 0.4695], ["N", 0.8069, 0.2983, 0.4858], ["N", 0.4356, 0.8862, 0.6792], ["N", 0.9976, 0.224, 0.8997], ["Si", 0.095, 0.6889, 0.5068], ["Si", 0.4371, 0.3547, 0.6718], ["Si", 0.9709, 0.8567, 0.5286], ["O", 0.6736, 0.1301, 0.4544], ["Si", 0.2261, 0.5127, 0.4873], ["N", 0.3252, 0.1158, 0.7888], ["Si", 0.1763, 0.6206, 0.6736], ["O", 0.3539, 0.2962, 0.7417], ["Si", 0.2363, 0.8684, 0.8088], ["Si", 0.2765, 0.9427, 0.9065], ["N", 0.453, 0.6711, 0.6442], ["Si", 0.4493, 0.7775, 0.7715], ["N", 0.4963, 0.4435, 0.7825], ["Si", 0.2761, 0.1975, 0.9449], ["N", 0.6159, 0.7804, 0.4883], ["N", 0.6058, 0.8471, 0.6235], ["Si", 0.9961, 0.2484, 0.5989], ["O", 0.2718, 0.5334, 0.6529], ["Si", 0.933, 0.2125, 0.5076], ["Si", 0.6081, 0.1768, 0.6522], ["O", 0.1218, 0.2223, 0.6195], ["Si", 0.3429, 0.0701, 0.5792], ["N", 0.8823, 0.7705, 0.6514], ["N", 0.7133, 0.184, 0.8304], ["Si", 0.8153, 0.4837, 0.9082], ["N", 0.8884, 0.2992, 0.968], ["O", 0.3127, 0.2086, 0.5789], ["N", 0.8546, 0.515, 0.668], ["O", 0.8834, 0.7791, 0.8543], ["Si", 0.0006, 0.4429, 0.6674], ["Si", 0.4301, 0.5997, 0.9205], ["N", 0.5427, 0.5707, 0.8512], ["Si", 0.3919, 0.5481, 0.6272], ["O", 0.912, 0.0725, 0.848], ["Si", 0.0798, 0.3952, 0.5367], ["Si", 0.0106, 0.3038, 0.7916], ["N", 0.0834, 0.3793, 0.7032], ["N", 0.2802, 0.8293, 0.9378], ["N", 0.2748, 0.0541, 0.936]]}, "structure_after_r2scan": {"lattice_angstrom": [[11.771, 0.0, 0.0], [0.0, 11.771, 0.0], [0.0, 0.0, 33.415]], "sites_fractional": [["Al", 0.987, 0.0157, 0.4515], ["In", 0.1658, 0.2497, 0.4512], ["Al", 0.9967, 0.5382, 0.4322], ["In", 0.2604, 0.7639, 0.4391], ["Al", 0.5398, 0.0597, 0.4396], ["In", 0.7579, 0.2579, 0.4164], ["Al", 0.4998, 0.5261, 0.4599], ["In", 0.72, 0.7701, 0.4377], ["As", 0.1025, 0.3872, 0.3932], ["As", 0.3754, 0.1556, 0.4052], ["As", 0.1141, 0.8937, 0.4022], ["As", 0.4057, 0.6331, 0.4013], ["As", 0.5986, 0.3846, 0.3912], ["As", 0.9004, 0.1149, 0.3909], ["As", 0.603, 0.902, 0.3921], ["As", 0.8732, 0.6621, 0.3929], ["Al", 0.0046, 0.2528, 0.3497], ["In", 0.2602, 0.0122, 0.3569], ["Al", 0.0085, 0.7677, 0.3525], ["In", 0.2605, 0.5054, 0.355], ["Al", 0.4951, 0.2493, 0.3517], ["In", 0.7536, 0.0024, 0.3491], ["Al", 0.5048, 0.7562, 0.3518], ["In", 0.7508, 0.5054, 0.3527], ["As", 0.1142, 0.125, 0.3082], ["As", 0.3858, 0.375, 0.3082], ["As", 0.1142, 0.625, 0.3082], ["As", 0.3858, 0.875, 0.3082], ["As", 0.6142, 0.125, 0.3082], ["As", 0.8858, 0.375, 0.3082], ["As", 0.6142, 0.625, 0.3082], ["As", 0.8858, 0.875, 0.3082], ["Al", 0.0, 0.0, 0.2642], ["In", 0.25, 0.25, 0.2642], ["Al", 0.0, 0.5, 0.2642], ["In", 0.25, 0.75, 0.2642], ["Al", 0.5, 0.0, 0.2642], ["In", 0.75, 0.25, 0.2642], ["Al", 0.5, 0.5, 0.2642], ["In", 0.75, 0.75, 0.2642], ["As", 0.1142, 0.375, 0.2202], ["As", 0.3858, 0.125, 0.2202], ["As", 0.1142, 0.875, 0.2202], ["As", 0.3858, 0.625, 0.2202], ["As", 0.6142, 0.375, 0.2202], ["As", 0.8858, 0.125, 0.2202], ["As", 0.6142, 0.875, 0.2202], ["As", 0.8858, 0.625, 0.2202], ["Al", 0.0, 0.25, 0.1761], ["In", 0.25, 0.0, 0.1761], ["Al", 0.0, 0.75, 0.1761], ["In", 0.25, 0.5, 0.1761], ["Al", 0.5, 0.25, 0.1761], ["In", 0.75, 0.0, 0.1761], ["Al", 0.5, 0.75, 0.1761], ["In", 0.75, 0.5, 0.1761], ["As", 0.1142, 0.125, 0.1321], ["As", 0.3858, 0.375, 0.1321], ["As", 0.1142, 0.625, 0.1321], ["As", 0.3858, 0.875, 0.1321], ["As", 0.6142, 0.125, 0.1321], ["As", 0.8858, 0.375, 0.1321], ["As", 0.6142, 0.625, 0.1321], ["As", 0.8858, 0.875, 0.1321], ["Al", 0.0083, 0.9906, 0.0885], ["In", 0.256, 0.2413, 0.0857], ["Al", 0.0073, 0.4943, 0.0898], ["In", 0.256, 0.7458, 0.0877], ["Al", 0.4927, 0.0024, 0.0921], ["In", 0.7513, 0.2493, 0.0885], ["Al", 0.5052, 0.491, 0.0864], ["In", 0.7589, 0.7369, 0.0866], ["As", 0.1174, 0.3739, 0.0438], ["As", 0.3758, 0.0916, 0.0417], ["As", 0.1077, 0.8501, 0.041], ["As", 0.3928, 0.6204, 0.0417], ["As", 0.6032, 0.3497, 0.0395], ["As", 0.9086, 0.1307, 0.0473], ["As", 0.602, 0.8738, 0.0537], ["As", 0.8839, 0.5894, 0.0438], ["Al", 0.012, 0.2493, 0.9953], ["In", 0.2507, 0.9482, 0.9924], ["Al", 0.0043, 0.7005, 0.9984], ["In", 0.2459, 0.498, 0.9976], ["Al", 0.5007, 0.1984, 0.996], ["In", 0.7412, 0.0142, 0.0224], ["Al", 0.5486, 0.7226, 0.005], ["In", 0.7825, 0.4214, 0.9994], ["Si", 0.253, 0.2004, 0.6214], ["O", 0.1328, 0.6651, 0.5942], ["N", 0.2462, 0.2672, 0.9005], ["O", 0.2253, 0.719, 0.7935], ["N", 0.5431, 0.269, 0.6818], ["Si", 0.5758, 0.948, 0.8659], ["Si", 0.7744, 0.3187, 0.8379], ["N", 0.6985, 0.4251, 0.5999], ["O", 0.0631, 0.4193, 0.7782], ["Si", 0.2011, 0.5637, 0.5712], ["N", 0.6721, 0.6555, 0.661], ["Si", 0.5818, 0.1337, 0.564], ["N", 0.9988, 0.2738, 0.5461], ["O", 0.5023, 0.6116, 0.5119], ["Si", 0.696, 0.9568, 0.7467], ["Si", 0.1314, 0.4654, 0.7392], ["N", 0.3712, 0.6685, 0.8903], ["O", 0.3616, 0.0915, 0.7036], ["Si", 0.0655, 0.565, 0.9204], ["O", 0.2676, 0.83, 0.5787], ["Si", 0.4414, 0.0113, 0.7942], ["N", 0.7126, 0.9446, 0.8487], ["Si", 0.3655, 0.7523, 0.6738], ["N", 0.5388, 0.4346, 0.5518], ["Si", 0.8908, 0.5847, 0.5423], ["N", 0.7491, 0.9477, 0.9645], ["N", 0.7208, 0.6872, 0.8089], ["N", 0.4753, 0.036, 0.5727], ["Si", 0.6813, 0.5661, 0.8309], ["Si", 0.047, 0.225, 0.7141], ["N", 0.8274, 0.116, 0.5211], ["O", 0.4982, 0.9899, 0.4815], ["Si", 0.7748, 0.8236, 0.8238], ["Si", 0.5817, 0.714, 0.5317], ["N", 0.7005, 0.4298, 0.8116], ["Si", 0.4236, 0.5087, 0.5341], ["N", 0.0421, 0.5715, 0.6532], ["Si", 0.5745, 0.9117, 0.6659], ["N", 0.8755, 0.5765, 0.5932], ["Si", 0.9286, 0.8858, 0.621], ["N", 0.9119, 0.2974, 0.8253], ["Si", 0.1765, 0.7877, 0.6115], ["N", 0.4691, 0.4282, 0.6289], ["N", 0.2664, 0.4971, 0.7615], ["Si", 0.2483, 0.8723, 0.5306], ["Si", 0.7317, 0.5572, 0.6946], ["Si", 0.1687, 0.0851, 0.7874], ["N", 0.1452, 0.9498, 0.7956], ["Si", 0.6616, 0.5134, 0.5604], ["N", 0.574, 0.2256, 0.6039], ["Si", 0.394, 0.0219, 0.6643], ["O", 0.9807, 0.4915, 0.5273], ["O", 0.0659, 0.867, 0.6192], ["O", 0.9751, 0.1645, 0.6788], ["Si", 0.7678, 0.4462, 0.4818], ["N", 0.7393, 0.1919, 0.6713], ["N", 0.3462, 0.713, 0.725], ["O", 0.5396, 0.8132, 0.863], ["N", 0.138, 0.2284, 0.964], ["O", 0.9189, 0.7922, 0.9722], ["Si", 0.7755, 0.0755, 0.8585], ["N", 0.6255, 0.649, 0.5757], ["O", 0.0898, 0.6038, 0.9683], ["Si", 0.9174, 0.631, 0.638], ["Si", 0.4829, 0.8643, 0.4974], ["N", 0.7513, 0.5708, 0.8724], ["O", 0.1415, 0.4386, 0.5759], ["N", 0.5394, 0.0474, 0.657], ["N", 0.6827, 0.0253, 0.5758], ["N", 0.2522, 0.8558, 0.8632], ["O", 0.9214, 0.9176, 0.4845], ["O", 0.4206, 0.45, 0.7027], ["Si", 0.8569, 0.2425, 0.9195], ["N", 0.1224, 0.4356, 0.9093], ["Si", 0.7091, 0.1826, 0.4979], ["N", 0.7702, 0.1227, 0.9081], ["Si", 0.2439, 0.7411, 0.8974], ["Si", 0.6297, 0.3991, 0.768], ["N", 0.3846, 0.8724, 0.7895], ["N", 0.5153, 0.8335, 0.5473], ["N", 0.1122, 0.8323, 0.5167], ["N", 0.6502, 0.2618, 0.7551], ["O", 0.8741, 0.9829, 0.651], ["N", 0.1522, 0.3858, 0.4932], ["N", 0.3448, 0.5491, 0.5754], ["N", 0.1891, 0.6052, 0.5243], ["O", 0.6194, 0.1279, 0.9746], ["Si", 0.6695, 0.2903, 0.7053], ["N", 0.3399, 0.825, 0.4941], ["N", 0.7903, 0.3454, 0.8891], ["N", 0.6994, 0.7177, 0.993], ["N", 0.8861, 0.1444, 0.6022], ["N", 0.0263, 0.1518, 0.474], ["O", 0.3895, 0.233, 0.9644], ["Si", 0.6792, 0.0485, 0.9394], ["Si", 0.5716, 0.9274, 0.5799], ["O", 0.7691, 0.0741, 0.7523], ["N", 0.1347, 0.6061, 0.7213], ["N", 0.7473, 0.7389, 0.9209], ["Si", 0.8386, 0.6804, 0.8877], ["N", 0.7241, 0.5039, 0.9481], ["Si", 0.675, 0.6382, 0.9507], ["O", 0.9528, 0.2467, 0.7486], ["N", 0.1564, 0.1532, 0.7373], ["N", 0.0918, 0.1894, 0.8135], ["N", 0.594, 0.2058, 0.5229], ["O", 0.874, 0.4892, 0.4558], ["N", 0.3628, 0.482, 0.4873], ["Si", 0.6731, 0.1405, 0.7801], ["N", 0.2257, 0.7502, 0.6581], ["N", 0.1223, 0.6149, 0.4572], ["Si", 0.4412, 0.4719, 0.8268], ["N", 0.3393, 0.4394, 0.855], ["Si", 0.9852, 0.183, 0.8483], ["N", 0.5654, 0.7371, 0.7512], ["N", 0.9414, 0.3585, 0.6251], ["Si", 0.3014, 0.1603, 0.7383], ["Si", 0.8288, 0.4496, 0.6161], ["O", 0.4791, 0.0188, 0.8419], ["Si", 0.2687, 0.411, 0.8976], ["N", 0.7817, 0.671, 0.723], ["Si", 0.245, 0.6435, 0.7525], ["Si", 0.4741, 0.6999, 0.859], ["Si", 0.5841, 0.6979, 0.6229], ["N", 0.2988, 0.0582, 0.6275], ["N", 0.6863, 0.8886, 0.6986], ["Si", 0.824, 0.0481, 0.5664], ["Si", 0.7581, 0.7637, 0.6819], ["Si", 0.5623, 0.3662, 0.5963], ["N", 0.574, 0.0277, 0.7697], ["O", 0.3136, 0.2811, 0.6552], ["Si", 0.8643, 0.1235, 0.6531], ["N", 0.526, 0.6457, 0.9537], ["O", 0.2595, 0.0094, 0.5407], ["Si", 0.3776, 0.4184, 0.7471], ["N", 0.7648, 0.5277, 0.5254], ["N", 0.3318, 0.4818, 0.9395], ["N", 0.9467, 0.7058, 0.5217], ["N", 0.9273, 0.5749, 0.9079], ["Si", 0.704, 0.7302, 0.7611], ["Si", 0.7841, 0.8102, 0.9642], ["O", 0.138, 0.6572, 0.8933], ["N", 0.7676, 0.8587, 0.7737], ["Si", 0.1062, 0.2895, 0.9177], ["N", 0.681, 0.4393, 0.7195], ["O", 0.576, 0.9963, 0.911], ["N", 0.9015, 0.9173, 0.5694], ["O", 0.6397, 0.4751, 0.4662], ["N", 0.8017, 0.2976, 0.4838], ["N", 0.4304, 0.8818, 0.678], ["N", 0.993, 0.2179, 0.8976], ["Si", 0.0881, 0.6882, 0.5038], ["Si", 0.4308, 0.3501, 0.6689], ["Si", 0.9637, 0.8547, 0.5254], ["O", 0.6705, 0.1279, 0.4529], ["Si", 0.2182, 0.5129, 0.4857], ["N", 0.3266, 0.0993, 0.7837], ["Si", 0.1677, 0.6185, 0.6707], ["O", 0.3398, 0.2901, 0.7396], ["Si", 0.2396, 0.8559, 0.809], ["Si", 0.2604, 0.9357, 0.9072], ["N", 0.4459, 0.6692, 0.6405], ["Si", 0.44, 0.7842, 0.7542], ["N", 0.4875, 0.4299, 0.7808], ["Si", 0.2722, 0.1929, 0.9434], ["N", 0.61, 0.776, 0.4859], ["N", 0.6018, 0.8434, 0.6218], ["Si", 0.9908, 0.2447, 0.5963], ["O", 0.2654, 0.532, 0.6509], ["Si", 0.9285, 0.2115, 0.5052], ["Si", 0.6023, 0.1733, 0.6497], ["O", 0.1167, 0.2181, 0.6168], ["Si", 0.3377, 0.0661, 0.5757], ["N", 0.8757, 0.7679, 0.6482], ["N", 0.7105, 0.1814, 0.8285], ["Si", 0.8045, 0.4805, 0.9071], ["N", 0.8872, 0.2972, 0.9657], ["O", 0.308, 0.2048, 0.576], ["N", 0.848, 0.5096, 0.6653], ["O", 0.8757, 0.777, 0.8543], ["Si", 0.9944, 0.4376, 0.6647], ["Si", 0.4166, 0.5894, 0.9309], ["N", 0.5308, 0.5841, 0.8388], ["Si", 0.3849, 0.545, 0.6246], ["O", 0.9086, 0.0676, 0.8455], ["Si", 0.0744, 0.3934, 0.5352], ["Si", 0.0089, 0.2957, 0.7894], ["N", 0.0788, 0.3728, 0.7004], ["N", 0.254, 0.8242, 0.9389], ["N", 0.2723, 0.0492, 0.9347]]}, "definitions": "The barrier for holes is the channel's valence edge less the insulator's, and that for electrons is the insulator's conduction edge less the channel's. By our own rule, the glass's valence edge passes over one filled level for every 20 anions, which in oxides usually puts it 0.2 to 0.7 eV under the highest, and with nitrogen can put it further. Its conduction edge passes over up to as many empty levels that are spread over fewer than ten atoms.", "run_times": ["r²SCAN and HSE06 on the channel's crystal in our DFT code (8 atoms): 322 s on 16 vCPUs (Intel Xeon).", "melt, quench and vibrations of the glass with PET-MAD, 6 runs (129 atoms): 2,822 to 3,154 s each on 4 vCPUs (AMD EPYC).", "r²SCAN relaxation of the glass in our DFT code, 5 runs (129 atoms): 83 to 142 s each on 16 vCPUs (AMD EPYC, Intel Xeon).", "levels of the glass in our DFT code, once with HSE06 and twice with dielectric-dependent PBE0, 5 runs (129 atoms): 141 to 441 s each on 16 vCPUs (AMD EPYC, Intel Xeon).", "r²SCAN relaxation of the glass in our DFT code, with no result: 363 s on 16 vCPUs (Intel Xeon).", "melt and quench of the insulator on the channel with PET-MAD, 10 runs (278 atoms): 518 to 1,858 s each on 16 vCPUs (AMD EPYC, Intel Xeon).", "r²SCAN relaxation of the stack in our DFT code, 10 runs (278 atoms): 185 to 518 s each on 16 vCPUs (AMD EPYC, Intel Xeon)."]}